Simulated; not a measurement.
{"formula": "Rh4PdPt4", "space_group": "I4/mmm", "property": "magnetic ground state among collinear orders", "method": {"name": "r²SCAN", "program": "dft", "known_error": "On metals with no moment on V to Ni or in an f shell in our tests, it told rightly whether a magnet has a net moment or is an antiferromagnet in 4 of 7, gave moments to 7 of 18 that have no magnetic order, and made weak magnets' moments several times too large. Its competing phases and elements may have used any of our builds. Put on one zero, their energies agreed within 0.13 meV per atom in nine of ten, but about one magnetic run in fifty ended in another state."}, "notes": ["The moments are spins alone, and a site's is that within a sphere whose radius is about 0.4 of its atom's shortest bond.", "The values with spin–orbit coupling rest on a further run, with no atom moved and the spins started along c. All the others leave it out.", "The polarisation is averaged over about 0.1 eV.", "The magnetic orders were compared without spin–orbit coupling, which is strong on Rh, and can change which is lowest.", "r²SCAN can give a metal moments that are too large, or that the real one lacks, and can choose the wrong order."], "caution": "Some of these results are doubtful; see the notes after them.", "values": {"magnetic_order": "ferromagnetic", "kind_of_order_is_decided_in_this_method": true, "net_moment_μB_per_formula_unit": 5.61, "magnetisation_T": 0.49, "site_moments_μB": {"Rh": 0.98, "Pd": 0.43, "Pt": 0.37}, "spin_polarisation_at_fermi_level_percent": 21, "with_spin_orbit": {"sizes_of_spin_moments_μB": {"Rh": 0.95, "Pd": 0.41, "Pt": 0.35}, "net_spin_moment_μB_per_formula_unit": 5.41}, "without_it_on_the_same_k_points": {"sizes_of_spin_moments_μB": {"Rh": 1.02, "Pd": 0.45, "Pt": 0.39}, "net_spin_moment_μB_per_formula_unit": 5.9}, "list_of_orders": [{"order": "parallel spins", "energy_meV_per_magnetic_atom": 0}, {"order": "no moments", "energy_meV_per_magnetic_atom": 28}]}, "structure": {"cell": {"a": 8.254, "c": 3.885}, "sites": [["Rh", "8h", 0.3327, 0.3327, 0], ["Pd", "2a", 0, 0, 0], ["Pt", "8i", 0.3294, 0, 0]], "relaxed_in": "r²SCAN", "starting_structure": "a calculated one from the Alexandria database"}, "ground_state": {"method": "r²SCAN", "program": "dft", "energy_above_hull_meV_per_atom": 25}, "notes_on_the_results": {"notes": ["By their coarse meshes of k-points, the list's energies can be several meV off.", "This is the lowest state found from 13 collinear starts. The list's distances and energies, per Rh, are from rougher runs with fewer k-points, on the structure relaxed from parallel spins. With the two compared states relaxed and with the full k-points, the best other state lies 21 meV per Rh higher."]}}